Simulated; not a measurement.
{"material": "amorphous Si₆₅N₃₅ at 2.564 g/cm³", "family": "covalent amorphous films", "design": {"base": "Si", "second": "N", "second_percent": 35, "third": null, "third_percent": 0, "fourth": null, "fourth_percent": 0, "packing": 96}, "nominal_atomic_percent": {"N": 35.0, "Si": 65.0}, "method": "One cell of this glass, which learned potentials quenched from the melt and DFT then relaxed. One cell's values scatter about the glass's. Springs hindered gas molecules from forming while it was hot, and where there is Si they also hinder any O from bonding to C or H. The density is an input. So fast a quench leaves far more dangling bonds than a real film has, and the composition may really crystallise or unmix. VASP then calculated the cells in r²SCAN+rVV10 at one k-point, without spin. A cell counts as relaxed if no force is over 0.15 eV/Å. A learned potential proposes how the ions follow a strain or a field, and directions in which it slides are pinned. That can leave one cell's modulus a fifth too high. The moduli are Voigt's averages, an upper bound. Neighbours are counted within 0.4 Å of the sum of their covalent radii but not across four-membered rings, and their means are over the atoms other than hydrogen. The mean bond length averages each kind of bond's median, and leaves out bonds to hydrogen. The formation energy is from the elements' crystals and molecules, whose runs had their own cutoff and k-meshes, with no correction. The electrons' responses are plain r²SCAN's. ε∞ and the Born charges are from our DFT code, by perturbation theory on a 6×6×6 mesh, and the ions' part of κ from its r²SCAN+rVV10 forces at one k-point, all with the cells as VASP had relaxed them. VASP's spectrum, of independent electrons on a 2×2×2 mesh, serves only to test each cell's gap and ε∞. No index is given.", "check_against_measurements": {"summary": "Against measurements on deposited films, at their measured densities, this method's mean error, and its root-mean-square error in a change, were: Young's modulus 15% high and 31% (9 cases, and 4 with no value); index 31% high and 76% (10 cases, and 7 with no value); dielectric constant κ 4% low and 23% (13 cases, and 1 with no value). Over amorphous materials of all sorts, they were 1% high and 2% for 50 bond lengths, and 1% high and 13% for 53 coordination numbers. The index did no better than predicting no change. No formation energy or thermal conductivity was compared. Those cases had ε∞, the Born charges and the forces from VASP, so κ with our DFT code's hasn't been compared with measurements.", "properties": {"Young's modulus": {"bar": "missed, with an error in a change of 31%, against a bar of 22% and 143% for predicting no change", "least_change_taken_as_resolved": "37%"}, "dielectric constant κ": {"bar": "missed, with an error in a change of 23%, against a bar of 15% and 40% for predicting no change", "least_change_taken_as_resolved": "27%"}, "mean bond length": {"bar": "missed, with an error in a change of 2.7% among films, against a bar of 2% and 22% for predicting no change", "least_change_taken_as_resolved": "4%"}, "mean coordination number": {"bar": "missed, with an error in a change of 13% (15% among films), against a bar of 10% and 69% for predicting no change", "least_change_taken_as_resolved": "17%"}}, "failed": {"refractive index": "an error in a change of 76%, against a bar of 3.5% and 18% for predicting no change"}}, "atoms_in_the_cell": {"N": 34, "Si": 64}, "density_g_per_cm3": 2.564, "youngs_modulus_gpa": 175.533, "mean_coordination": 3.673, "mean_bond_length_angstrom": 2.018, "formation_energy_ev_per_atom": -0.522, "pressure_gpa": -2.489, "static_dielectric_constant": 13.734, "bulk_modulus_gpa": 109.288, "shear_modulus_gpa": 71.221, "electronic_dielectric_constant": 10.236, "hse06_gap_between_levels_at_gamma_ev": 0.942, "failures": [], "structure_from_the_learned_potential": {"cubic_cell_side_angstrom": 11.377, "positions_angstrom": {"N": [[5.022, 2.208, 5.067], [5.889, 3.262, 0.51], [3.072, 0.671, 6.69], [4.517, 11.044, 9.264], [9.121, 10.968, 10.168], [2.805, 1.864, 9.377], [1.425, 4.118, 2.339], [10.639, 1.309, 5.304], [10.687, 3.977, 9.399], [7.749, 3.829, 9.614], [8.683, 5.546, 7.814], [9.529, 11.172, 7.278], [1.29, 5.575, 6.578], [3.091, 4.057, 0.136], [7.624, 1.261, 5.632], [2.036, 4.548, 9.045], [5.466, 1.241, 7.635], [11.267, 1.175, 8.971], [4.889, 3.677, 9.354], [4.057, 3.359, 2.665], [9.108, 8.239, 9.194], [0.703, 2.996, 7.066], [0.51, 5.438, 11.347], [6.529, 3.658, 7.037], [0.271, 6.825, 8.929], [11.231, 3.909, 4.58], [10.91, 8.171, 11.324], [11.369, 9.733, 8.998], [2.107, 2.468, 4.705], [9.262, 5.915, 10.654], [6.77, 1.3, 10.082], [9.255, 2.648, 7.452], [7.133, 10.368, 8.464], [3.501, 3.531, 6.917]], "Si": [[8.048, 3.917, 7.897], [1.438, 0.825, 9.761], [4.94, 4.254, 7.682], [8.414, 7.824, 3.031], [0.467, 2.56, 5.41], [2.44, 0.654, 2.164], [6.118, 0.265, 8.871], [9.091, 9.707, 6.401], [7.184, 0.005, 4.385], [0.584, 9.324, 0.802], [1.753, 9.87, 9.141], [6.856, 2.676, 1.89], [6.831, 0.309, 1.943], [8.109, 9.615, 9.726], [4.518, 4.094, 1.137], [6.542, 7.964, 1.63], [10.834, 2.705, 8.254], [9.261, 4.169, 10.459], [10.701, 1.678, 2.064], [4.529, 11.363, 1.413], [2.907, 7.156, 1.465], [10.798, 8.232, 9.594], [10.796, 0.177, 3.95], [8.971, 2.574, 0.845], [4.448, 10.211, 10.795], [11.131, 3.93, 2.863], [2.442, 2.841, 2.988], [1.721, 10.616, 3.902], [0.538, 5.222, 9.65], [2.811, 8.584, 7.411], [8.12, 0.74, 11.067], [6.233, 2.061, 6.333], [10.303, 11.133, 8.837], [9.011, 9.975, 4.077], [5.619, 7.483, 5.661], [3.412, 2.171, 5.797], [9.225, 1.269, 6.38], [7.598, 6.546, 4.784], [0.961, 7.13, 7.322], [4.602, 6.711, 7.609], [3.822, 0.897, 8.262], [10.013, 6.137, 2.54], [1.865, 5.059, 0.957], [5.406, 9.678, 2.718], [1.502, 8.544, 2.825], [8.428, 6.604, 9.228], [1.935, 4.184, 7.358], [3.148, 10.47, 5.847], [10.54, 6.526, 0.371], [6.302, 3.028, 10.216], [9.328, 6.098, 6.287], [0.021, 7.261, 4.043], [10.605, 8.051, 6.098], [0.001, 5.409, 5.39], [3.196, 3.517, 9.872], [5.029, 6.254, 1.962], [5.391, 3.341, 3.764], [5.524, 5.655, 4.157], [0.736, 0.373, 0.628], [5.363, 9.852, 5.101], [6.957, 9.087, 7.284], [6.316, 8.819, 10.889], [2.619, 8.815, 11.08], [6.272, 7.419, 9.017]]}}, "structure_relaxed_by_dft": {"cubic_cell_side_angstrom": 11.377, "positions_angstrom": {"N": [[5.028, 2.225, 5.071], [5.869, 3.238, 0.507], [3.081, 0.667, 6.684], [4.526, 11.042, 9.244], [9.115, 10.96, 10.17], [2.812, 1.854, 9.386], [1.399, 4.101, 2.332], [10.652, 1.302, 5.312], [10.7, 3.974, 9.43], [7.749, 3.815, 9.619], [8.726, 5.53, 7.825], [9.561, 11.164, 7.277], [1.26, 5.577, 6.601], [3.084, 4.07, 0.134], [7.654, 1.306, 5.644], [2.037, 4.543, 9.05], [5.473, 1.259, 7.633], [11.276, 1.181, 8.996], [4.885, 3.673, 9.352], [4.041, 3.379, 2.649], [9.13, 8.242, 9.194], [0.711, 2.993, 7.075], [0.505, 5.457, 11.356], [6.533, 3.68, 7.045], [0.298, 6.845, 8.943], [11.234, 3.905, 4.6], [10.911, 8.182, 11.343], [0.009, 9.748, 9.016], [2.11, 2.459, 4.7], [9.261, 5.92, 10.652], [6.759, 1.284, 10.098], [9.275, 2.647, 7.472], [7.151, 10.388, 8.426], [3.498, 3.537, 6.912]], "Si": [[8.063, 3.91, 7.902], [1.445, 0.822, 9.793], [4.934, 4.272, 7.687], [8.385, 7.833, 3.082], [0.48, 2.553, 5.424], [2.47, 0.641, 2.183], [6.133, 0.266, 8.854], [9.094, 9.697, 6.405], [7.15, 0.041, 4.428], [0.561, 9.353, 0.832], [1.777, 9.861, 9.148], [6.809, 2.583, 1.866], [6.863, 0.206, 1.974], [8.104, 9.61, 9.689], [4.519, 4.124, 1.121], [6.584, 7.961, 1.57], [10.85, 2.712, 8.272], [9.258, 4.172, 10.472], [10.691, 1.684, 2.067], [4.536, 11.326, 1.396], [2.919, 7.147, 1.47], [10.808, 8.245, 9.607], [10.812, 0.166, 3.959], [8.953, 2.552, 0.843], [4.463, 10.219, 10.77], [11.118, 3.93, 2.885], [2.437, 2.837, 2.981], [1.738, 10.599, 3.914], [0.545, 5.235, 9.656], [2.813, 8.592, 7.412], [8.094, 0.7, 11.095], [6.243, 2.083, 6.336], [10.311, 11.137, 8.849], [9.001, 10.011, 4.087], [5.3, 7.372, 5.493], [3.416, 2.173, 5.796], [9.243, 1.272, 6.394], [7.483, 6.681, 4.883], [0.969, 7.149, 7.333], [4.574, 6.727, 7.602], [3.832, 0.898, 8.252], [9.997, 6.15, 2.556], [1.861, 5.067, 0.961], [5.475, 9.675, 2.715], [1.518, 8.523, 2.822], [8.439, 6.612, 9.215], [1.935, 4.19, 7.364], [3.209, 10.458, 5.84], [10.527, 6.533, 0.386], [6.294, 3.013, 10.214], [9.27, 6.121, 6.27], [0.037, 7.268, 4.035], [10.588, 8.035, 6.092], [11.347, 5.412, 5.406], [3.193, 3.512, 9.877], [5.055, 6.265, 1.919], [5.393, 3.297, 3.732], [5.62, 5.57, 4.072], [0.745, 0.384, 0.659], [5.434, 9.805, 5.151], [6.895, 9.159, 7.183], [6.309, 8.785, 10.828], [2.607, 8.878, 11.145], [6.307, 7.462, 8.894]]}}, "run_times": ["melt and quenches on learned NEPs in LAMMPS, and an anneal on PET-MAD-S 1.6, 6 runs (97 to 102 atoms): 2,183 to 4,368 s each on 4 vCPUs (AMD EPYC, Intel Xeon).", "r²SCAN response to a field in our DFT code (98 atoms): 105 s on one H100.", "r²SCAN+rVV10 force constants in our DFT code, along moves proposed by the learned potential PET-MAD-S 1.6 (98 atoms): 191 s on 8 vCPUs (Intel Xeon)."]}